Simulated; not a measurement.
{"formula": "Ag7NbS6", "space_group": "P1", "property": "orbital make-up of the electronic states", "method": {"name": "r²SCAN, with Löwdin's projections of the states", "program": "our DFT code", "known_error": "In our tests on 61 crystals, our DFT code and VASP agreed within 0.05 eV on a centre and 1 point on a share nine times in ten, but another choice of orbitals often changes a share by 10 to 60% of itself, and typically moves a centre by 0.1 eV, or by 0.3 for an early metal's d and 0.7 for a metal's p."}, "notes": ["Our DFT code projects the states on free atoms' orbitals, made orthogonal by Löwdin's method, and our own script averages over energy, so counts and shares are approximate.", "A shell's centre is the mean energy of the middle 80% of its filled states, over all its element's atoms, and its marks are the means around their 10% and 90% points. Its count includes its share of the bonds, so a formally empty shell has one too.", "Energies are from the valence-band top, and states are counted down to −12 eV, or −17 for Nb 4d and S 3p. A shell may have gaps between its marks, so its centre is a mean and needn't be a level. Weight in a distant band can pull a mark far out, and the centre too.", "The shares of the highest filled and the lowest empty state are means over any states that are degenerate with them. Those within 0.3 eV can differ, since a flatter band nearby can outweigh that state.", "The remaining notes are on the crystal's structure and ground state.", "r²SCAN puts Cu's and Ag's filled d levels too high, so such a compound's gap is typically 0.6 to 1.1 eV too narrow, and can close."], "caution": "Some of these results are doubtful; see the notes after them.", "values": {"filled_shells": {"Ag 4d": {"electrons_per_atom": 9.8, "centre_eV": -3.65, "lower_mark_eV": -5.0, "upper_mark_eV": -2.0}, "Nb 4d": {"electrons_per_atom": 3.9, "centre_eV": null, "lower_mark_eV": null, "upper_mark_eV": -1.6}, "S 3p": {"electrons_per_atom": 4.7, "centre_eV": -3.06, "lower_mark_eV": -5.3, "upper_mark_eV": -0.7}}, "shares_within_0.3_eV_of_the_valence_band_top_percent": {"S 3p": 60, "Ag 4d": 32, "Nb 4d": 2, "the rest": 6}, "shares_within_0.3_eV_of_the_conduction_band_bottom_percent": {"S 3p": 19, "Nb 4d": 18, "Ag 4d": 8, "the rest": 55}, "shares_of_the_highest_filled_state_percent": {"S 3p": 64, "Ag 4d": 30, "Nb 4d": 2, "the rest": 3}, "shares_of_the_lowest_empty_state_percent": {"S 3p": 13, "Ag 4d": 9, "Nb 4d": 6, "the rest": 72}}, "structure": {"cell": {"a": 7.282, "b": 7.412, "c": 7.423, "alpha": 115.79, "beta": 118.73, "gamma": 93.5}, "sites": [["Ag", "1a", 0, 0, 0], ["Ag", "1a", 0.0437, 0.6694, 0.1599], ["Ag", "1a", 0.3225, 0.4971, 0.6529], ["Ag", "1a", 0.528, 0.8174, 0.5908], ["Ag", "1a", 0.6766, 0.1045, 0.1155], ["Ag", "1a", 0.7653, 0.552, 0.3891], ["Ag", "1a", 0.9189, 0.344, 0.6737], ["Nb", "1a", 0.2186, 0.0875, 0.6916], ["S", "1a", -0.0025, 0.3704, 0.2298], ["S", "1a", 0.2823, 0.8986, 0.8816], ["S", "1a", 0.357, 0.04, 0.4554], ["S", "1a", 0.3487, 0.4455, 0.9808], ["S", "1a", 0.7276, 0.6081, 0.7391], ["S", "1a", 0.8357, 0.952, 0.4205]], "relaxed_in": "r²SCAN", "starting_structure": "a calculated one from the Alexandria database"}, "ground_state": {"method": "r²SCAN", "program": "our DFT code", "energy_above_hull_meV_per_atom": 36, "magnetic_order": "none"}, "notes_on_the_results": {"notes": ["Part of Nb 4d lies far down, among the s bands, which pull its lower mark down to −9.0 eV, and can pull its centre too, which comes out at −3.63 eV, so neither is given as a value.", "The rest of the states lies in shells that aren't named, such as most elements' outer s, or in no orbital, as between the atoms. At the conduction-band bottom it is so large that the named shells are a poor description. Most metals' empty p shells aren't projected on, so their neighbours' counts and shares take in part of that weight."]}, "run_times": {"this_property": ["Our DFT code, r²SCAN single point with density of states (14 atoms, 150 k-points, 900-point k-mesh for the density of states): 1.9 min on 16 vCPUs (AMD EPYC)."]}}